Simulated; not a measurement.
{"formula": "C8H20ClCrNO3", "space_group": "C2", "property": "spin–orbit splittings at the band edges", "method": {"name": "r²SCAN with spin–orbit coupling", "program": "dft", "known_error": "In our tests on 11 semiconductors with no atom heavier than tellurium, r²SCAN's split-off energies were typically 5% under the measured ones (in Carrier and Wei, arXiv:cond-mat/0403409), while its gaps are usually too narrow, and its spin splittings have had only one test against measurement (Sakano et al., arXiv:1205.3005)."}, "notes": ["The bands, and so the gap, were made self-consistent with spin–orbit coupling, with no atom moved.", "Coordinates of k are in the reciprocal axes of the conventional cell.", "The remaining notes are on the crystal's structure and ground state.", "In a crystal of molecules, the gap in r²SCAN+rVV10 was typically 35 to 45% narrower than by G₀W₀ in our tests."], "values": {"r²SCAN_gap_without_the_coupling_eV": 3.34, "r²SCAN_gap_with_the_coupling_eV": 3.33, "valence_top_at": "Γ", "conduction_bottom_at": "zone-boundary point k = (1, 0, 0)", "valence_spin_splitting_meV": 0, "valence_spin_splitting_coefficient_α_eV_Å": "under 0.05", "conduction_spin_splitting_meV": 0, "conduction_spin_splitting_coefficient_α_eV_Å": "under 0.05"}, "structure": {"cell": {"a": 11.32, "b": 7.731, "c": 13.96, "beta": 112.09}, "sites": [["N", "2a", 0, 0.0021, 0], ["N", "2b", 0, 0.4389, 0.5], ["H", "4c", 0.015, 0.7525, 0.3299], ["H", "4c", 0.0206, 0.0985, 0.4228], ["H", "4c", 0.0225, 0.0514, 0.2131], ["H", "4c", 0.0418, 0.8102, 0.9111], ["H", "4c", 0.058, 0.258, 0.3469], ["H", "4c", 0.0645, 0.4623, 0.6616], ["H", "4c", 0.0805, 0.7754, 0.4655], ["H", "4c", 0.076, 0.1841, 0.9277], ["H", "4c", 0.1115, 0.797, 0.0852], ["H", "4c", 0.1321, 0.8793, 0.2561], ["H", "4c", 0.128, 0.6155, 0.6009], ["H", "4c", 0.1197, 0.2146, 0.0616], ["H", "4c", 0.1448, 0.6216, 0.4029], ["H", "4c", 0.1422, 0.2631, 0.5839], ["H", "4c", 0.1743, 0.0643, 0.2031], ["H", "4c", 0.1794, 0.1329, 0.4354], ["H", "4c", 0.1892, 0.4162, 0.5112], ["H", "4c", 0.2234, 0.9248, 0.9638], ["H", "4c", 0.1991, 0.6188, 0.985], ["H", "4c", 0.2258, 0.4687, 0.9011], ["Cr", "4c", 0.2345, 0.972, 0.7487], ["C", "4c", 0.0415, 0.8856, 0.0941], ["C", "4c", 0.0405, 0.5509, 0.5963], ["C", "4c", 0.0576, 0.6822, 0.4024], ["C", "4c", 0.0952, 0.9786, 0.1968], ["C", "4c", 0.0892, 0.1974, 0.4228], ["C", "4c", 0.1089, 0.1181, 0.002], ["C", "4c", 0.1137, 0.3272, 0.509], ["C", "4c", 0.233, 0.0242, 0.0216], ["O", "4c", 0.1817, 0.8178, 0.7978], ["O", "4c", 0.1871, 0.1558, 0.773], ["O", "4c", 0.1937, 0.9446, 0.6268], ["Cl", "4c", 0.0581, 0.4677, 0.1794]], "relaxed_in": "r²SCAN+rVV10", "starting_structure": "a measured one from the Crystallography Open Database"}, "ground_state": {"method": "r²SCAN+rVV10", "program": "dft", "energy_above_hull_meV_per_atom": 167, "magnetic_order": "none"}, "notes_on_the_results": {"notes": ["Without the coupling, neither edge is a threefold level that lies clear of the other bands, so no split-off energy is given.", "Spins at the valence edge: the band's two branches lie within 1 meV of each other. Near Γ they have no splitting that is linear in k, or one with a coefficient under 0.05 eV Å.", "Spins at the conduction edge: the band's two branches lie within 1 meV of each other. Near the zone-boundary point k = (1, 0, 0) they have no splitting that is linear in k, or one with a coefficient under 0.05 eV Å. The fit gives about 0.008, which is too small to be resolved here.", "The remaining notes are on the crystal's structure and ground state.", "Its volume ends 10% smaller than in the measured structure from which it began. The calculation leaves out thermal and zero-point expansion."]}, "run_times": {"this_property": ["r²SCAN single point, 2 runs (68 atoms): 24 s (24 k-points) and 38 s (72 k-points) on 16 vCPUs (Intel Xeon).", "r²SCAN single point with band energies, 2 runs (68 atoms, 24 k-points): 23 s (bands at 10 k-points) and 43 s (bands at 50 k-points) on 16 vCPUs (Intel Xeon).", "r²SCAN+SOC single point with band energies (68 atoms, 24 k-points, with a search for the band edges over many further k-points): 3.5 min on 16 vCPUs (Intel Xeon).", "Together these used 91 vCPU-minutes."]}}